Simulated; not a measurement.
{"formula": "MnAu8Ga2", "space_group": "C2/m", "property": "relaxed structure and formation energy", "method": {"name": "r²SCAN", "program": "dft", "known_error": "On magnetic metals in our tests, it missed measured formation enthalpies by 0.08 eV per atom and volumes by 2% on average. Its competing phases and elements may have used any of our builds. Put on one zero, their energies agreed within 0.13 meV per atom in nine of ten, but about one magnetic run in fifty ended in another state."}, "notes": ["A learned potential took the relaxation's first steps, and DFT finished it. No distortion of lower symmetry was looked for, except any that an order of spins or orbitals brings, so the crystal may be unstable against one.", "The values with spin–orbit coupling rest on a further run, with no atom moved and the spins started along c. All the others leave it out.", "The hull is built from a list of measured and predicted phases of these elements, in the same method. Most of those were relaxed by a learned potential and then loosely by DFT, which in a few left the potential's cell as it was.", "In our tests the cohesive energies of 22 transition metals missed by 0.4 eV per atom on average, and a compound carries its elements' errors in proportion.", "The states at the Fermi level are averaged over about 0.1 eV.", "A label such as Au1 counts that element's sites, in the structure's order.", "The formation energy is relative to antiferromagnetic δ-Mn (lower in r²SCAN than its usual form), fcc Au and α-Ga.", "Our list of phases has no other structure of this formula, so none was compared.", "r²SCAN can give a metal moments that are too large, or that the real one lacks, and can choose the wrong order."], "caution": "Some of these results are doubtful; see the notes after them.", "values": {"formation_energy_eV_per_atom": -0.131, "energy_above_hull_meV_per_atom": 44, "cohesive_energy_eV_per_atom": 3.43, "band_gap_eV": 0.0, "states_at_fermi_level_per_eV_per_atom": 0.26, "unenhanced_sommerfeld_coefficient_mJ_per_K2_per_mol_of_atoms": 0.61, "density_g_per_cm3": 15.57, "volume_Å3_per_atom": 17.16, "magnetic_order": "antiferromagnetic", "kind_of_order_is_decided_in_this_method": false, "net_moment_μB_per_formula_unit": 0.0, "formation_energy_with_spin_orbit_eV_per_atom": -0.138, "band_gap_with_spin_orbit_eV": 0.0, "states_at_fermi_level_with_spin_orbit_per_eV_per_atom": 0.26, "dimensions_of_bonding": 3, "is_polar": false, "nearest_neighbours_Å": {"Au–Ga": 2.65, "Mn–Au": 2.76}, "neighbours": {"Mn": "12 Au at 2.76 to 3.09 Å [cuboctahedron]", "Au1": "3 Ga (2 at 2.70 and 1 at 3.39 Å), 8 Au at 2.85 to 3.07 Å and 1 Mn at 2.88 Å", "Au2": "3 Ga (1 at 2.65 and 2 at 2.83 Å), 1 Mn at 2.83 Å and 8 Au at 2.84 to 3.12 Å [cuboctahedron]", "Au3": "3 Ga (1 at 2.67 and 2 at 2.80 Å), 7 Au at 2.85 to 3.12 Å and 2 Mn at 3.09 Å [cuboctahedron]", "Au4": "2 Mn at 2.76 Å, 1 Ga at 2.82 Å and 9 Au at 2.84 to 3.14 Å [cuboctahedron]", "Ga": "10 Au (9 at 2.65 to 2.83 and 1 at 3.39 Å)"}, "shortest_distances_of_other_pairs_Å": {"Ga–Ga": 3.48}, "lowest_mixture_of_other_formulas": [{"formula": "Au3Ga2", "space_group": "Pnma", "share_of_atoms": 0.455, "formation_energy_eV_per_atom": -0.187, "structure_is_from": "Alexandria"}, {"formula": "MnAu4", "space_group": "I4/m", "share_of_atoms": 0.455, "formation_energy_eV_per_atom": -0.199, "structure_is_from": "the Materials Project"}, {"formula": "Au", "share_of_atoms": 0.091}], "energy_above_that_mixture_meV_per_atom": 44}, "structure": {"cell": {"a": 15.186, "b": 4.017, "c": 6.57, "beta": 109.58}, "sites": [["Mn", "2a", 0, 0, 0], ["Au", "4i", 0.0927, 0, 0.4615], ["Au", "4i", 0.1749, 0, 0.9334], ["Au", "4i", 0.3445, 0, 0.7665], ["Au", "4i", 0.4613, 0, 0.2468], ["Ga", "4i", 0.2919, 0, 0.3361]], "relaxed_in": "r²SCAN", "before_relaxation": {"source": "a calculated one from the Alexandria database", "space_group": "C2/m", "cell": {"a": 15.181, "b": 4.114, "c": 6.552, "beta": 108.59}, "sites": [["Mn", "2a", 0, 0, 0], ["Au", "4i", 0.0927, 0, 0.4582], ["Au", "4i", 0.1757, 0, 0.9266], ["Au", "4i", 0.3485, 0, 0.779], ["Au", "4i", 0.4605, 0, 0.2484], ["Ga", "4i", 0.2884, 0, 0.3419]]}}, "notes_on_the_results": {"notes": ["The magnetic order is undecided, since the lowest states are too close to rank with confidence."]}, "run_times": {"relaxation_and_ground_state": ["The learned potential PET-OMat, first guess at the structure, which DFT may not use (11 atoms): 8 s on 4 vCPUs (AMD EPYC).", "r²SCAN single point (11 atoms, 60 k-points, spin-polarised): 22 s on 4 vCPUs (AMD EPYC).", "r²SCAN single point, 11 runs (spin-polarised): from 11 s (11 atoms, 240 k-points, light settings) to 43 s (22 atoms, 144 k-points, light settings) on 16 vCPUs (AMD EPYC), summing to 4.6 min.", "r²SCAN relaxation, 3 runs (spin-polarised): from 25 s (11 atoms, 200 k-points, 7 steps) to 76 s (22 atoms, 225 k-points, 6 steps) on 16 vCPUs (AMD EPYC), summing to 2.5 min.", "r²SCAN single point with band energies (22 atoms, 225 k-points, bands at 177 k-points, spin-polarised): 94 s on 16 vCPUs (AMD EPYC).", "r²SCAN single point with density of states (22 atoms, 54 k-points, 432-point k-mesh for the density of states, spin-polarised): 49 s on 16 vCPUs (AMD EPYC).", "r²SCAN+SOC single point with density of states (22 atoms, 54 k-points, 432-point k-mesh for the density of states): 3.1 min on 16 vCPUs (AMD EPYC).", "Together these used 3.4 vCPU-hours."]}}